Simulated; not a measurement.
{"material": "Nb₃Ga on ZnO(10-10)", "family": "contacts to zinc oxide and gallium oxide", "design": {"semiconductor": "ZnO", "face": "(10-10)", "contact": "Nb3Ga"}, "name": "Nb₃Ga on ZnO(10-10)", "semiconductor": "ZnO", "semiconductor_face": "(10-10)", "contact": "Nb3Ga", "contact_structure": "relaxed from COD 1522559", "contact_space_group": "Pm-3n", "spin": "none, so any magnetic order is left out", "terminating_element": null, "segregated_element": null, "method": "Periodic cells of alternating semiconductor and contact, each with two interfaces and its own orientation of the contact, which takes the strain. The learned potential PET-MAD chose each cell's endings and arrangement. Our DFT code then relaxed all but the semiconductor's middle in r²SCAN (PAW, 480 eV). A barrier joins r²SCAN's Fermi level to the bulk's HSE06 band edges through the electrostatic potential in that middle, with spin–orbit coupling in the valence edge. It and the interface energy are means of the cell's two interfaces. The interface energy is against the bulk semiconductor and the strained contact, whose strain energy is the learned potential's, at the chemical potentials given, which are in the middle of any range that is left free, and against the pure element for any added atoms. That with no reservoir has each cell at the potentials that favour it least, of those that the two crystals allow. A relaxation has settled once its forces are under 0.12 eV/Å and the next step promises under 0.03 eV, or once they are under 0.35 eV/Å and two steps have gained under 0.03 eV.", "check_against_measurements": {"summary": "This method failed its comparison with measurements on such contacts. Against published electron barriers of 28 contacts on ZnO and β-Ga₂O₃, it was 0.57 eV off (root mean square), and 0.28 eV too low on average. The difference between two contacts was 0.75 eV off, which is worse than the 0.25 eV of predicting none, as it makes barriers vary with the metal far more than measured ones do. Compounds and interface energies are unchecked. That comparison came before the search was made to favour stoichiometric faces, and a rerun of most of its cases was still worse than predicting none. The calculated gaps of ZnO and β-Ga₂O₃ are only 2.50 and 4.19 eV, against a measured 3.35 (as quoted in Allen's thesis, University of Canterbury, 2008) and 4.88 (as quoted by Mock et al., Physical Review B 96, 245205, 2017), so hole barriers are probably too low. So these values are this method's, and aren't known to be a real contact's.", "properties": {}}, "notes": ["with one cell, the barrier is that of the arrangement found, and another search could give a different one", "every interface is clean and at 0 K; the search lets the outer 3 to 4 Å of each crystal mix, which for a reactive metal can take up most or all of the contact, as that may be only 11 Å thick", "the search is short and can miss the lowest arrangement, and the barriers have no image lowering or band bending", "the k-mesh is shifted to leave out the zone's centre, so states at a band's very edge aren't sampled; a negative barrier means that the Fermi level lies in the band, and its size is rough", "VASP supplied the band edges' small steps from the k-mesh to the true extrema, and the spin–orbit shift", "in choosing the cells, any more or less O than a stoichiometric face has was priced at whichever end of the semiconductor's range of chemical potentials favours it least"], "caution": "Some of these results are doubtful; see the notes after them.", "electron_barrier_eV": -0.06, "hole_barrier_eV": 2.56, "hse06_band_gap_eV": 2.5, "interface_energy_J_per_m2": 0.24, "interface_energy_with_no_reservoir_J_per_m2": 0.6, "values_are": "means over the cells", "cells_without_a_result": 0, "barrier_standard_error_eV": 0.27, "barrier_standard_error_is": "from the 0.27 eV by which such a contact's cells usually scatter", "chemical_potentials_against_the_elements_eV": {"Zn": -1.64, "O": -1.64, "Nb": -0.16, "Ga": -0.47}, "cells": [{"contact_face": "(100)", "contact_strains_percent": [1.2, -5.9], "area_angstrom2": 50.8, "formula": "Ga14Nb38O52Zn51", "electron_barrier_eV": -0.06, "hole_barrier_eV": 2.56, "interface_energy_J_per_m2": 0.24, "rough_electron_barriers_at_the_semiconductors_upper_and_lower_faces_from_the_field_in_its_middle_eV": [-0.13, 0.01], "k_mesh": [6, 4, 1], "largest_force_eV_per_angstrom": 0.113, "relaxation_settled": true, "thickest_mixed_layer_angstrom": 0.0, "contact_atoms": 52, "contact_atoms_over_3.6_angstrom_from_the_semiconductors": 37, "structure_from_the_learned_potential": {"lattice_angstrom": [[0.0, 5.226, 0.0], [-9.716, 0.0, 0.0], [-0.067, 0.288, 41.523]], "species": ["Ga", "Nb", "Nb", "Nb", "Nb", "Ga", "Nb", "Nb", "Ga", "Ga", "Nb", "Nb", "Nb", "O", "Zn", "O", "Zn", "Zn", "O", "O", "O", "O", "Zn", "O", "Zn", "Zn", "O", "Zn", "Zn", "O", "O", "Zn", "O", "O", "O", "Zn", "Zn", "Zn", "Zn", "O", "Zn", "O", "Zn", "O", "Zn", "O", "Zn", "O", "Zn", "O", "Zn", "O", "Zn", "O", "Zn", "O", "Zn", "O", "Zn", "O", "Zn", "O", "Zn", "O", "Zn", "O", "Zn", "O", "Zn", "O", "Zn", "O", "Zn", "O", "Zn", "O", "Zn", "O", "Zn", "O", "Zn", "O", "Zn", "O", "Zn", "O", "Zn", "Zn", "Zn", "O", "O", "O", "O", "Zn", "Zn", "Zn", "O", "O", "Zn", "Zn", "Zn", "O", "O", "O", "O", "O", "Zn", "Zn", "Zn", "O", "Zn", "Zn", "O", "Zn", "O", "O", "Nb", "Nb", "Nb", "Ga", "Ga", "Nb", "Nb", "Ga", "Nb", "Nb", "Nb", "Nb", "Ga", "Nb", "Nb", "Nb", "Nb", "Ga", "Ga", "Nb", "Nb", "Nb", "Nb", "Ga", "Ga", "Nb", "Nb", "Nb", "Nb", "Nb", "Nb", "Nb", "Nb", "Ga", "Ga", "Nb", "Nb", "Nb", "Nb"], "cartesian_positions_angstrom": [[-4.787, 3.022, -15.128], [-2.368, 4.495, -14.915], [-2.38, 1.852, -14.877], [-7.168, 4.438, -14.879], [-7.198, 1.801, -14.86], [-9.638, 3.185, -14.804], [-4.796, 5.14, -13.535], [-9.669, 0.384, -13.147], [-2.639, 0.751, -12.444], [-7.009, 0.644, -12.428], [-1.467, 3.291, -12.291], [-5.102, 2.72, -12.305], [-8.089, 3.245, -12.245], [-9.668, 2.051, -11.937], [-4.845, 0.091, -10.592], [-4.858, 3.164, -10.392], [-1.595, 0.102, -10.285], [-8.125, 0.089, -10.272], [-1.653, 3.296, -10.222], [-8.075, 3.29, -10.171], [-3.292, 0.594, -9.359], [-6.416, 0.582, -9.357], [-3.256, 2.56, -9.329], [-9.719, 0.641, -9.286], [-6.458, 2.545, -9.308], [-0.014, 2.616, -9.281], [-3.253, 3.218, -7.504], [-3.26, 5.201, -7.471], [-6.456, 5.197, -7.468], [-6.462, 3.214, -7.492], [-0.005, 3.239, -7.443], [-9.718, 5.214, -7.397], [-8.074, 0.62, -6.548], [-1.645, 0.621, -6.546], [-4.858, 0.614, -6.535], [-1.64, 2.601, -6.523], [-8.084, 2.6, -6.524], [-4.854, 2.589, -6.519], [-4.858, 0.001, -4.651], [-4.858, 3.246, -4.68], [-1.623, 0.005, -4.654], [-1.622, 3.25, -4.68], [-8.094, 0.005, -4.655], [-8.095, 3.249, -4.68], [-6.478, 2.62, -3.74], [-6.478, 0.64, -3.74], [-3.239, 2.62, -3.74], [-3.239, 0.64, -3.74], [0.0, 2.62, -3.74], [0.0, 0.64, -3.74], [-3.239, 0.008, -1.87], [-3.239, 3.253, -1.87], [0.0, 0.008, -1.87], [0.0, 3.253, -1.87], [-6.478, 0.008, -1.87], [-6.478, 3.253, -1.87], [-4.858, 2.62, -0.935], [-4.858, 0.64, -0.935], [-1.619, 2.62, -0.935], [-1.619, 0.64, -0.935], [-8.097, 2.62, -0.935], [-8.097, 0.64, -0.935], [-1.619, 0.008, 0.935], [-1.619, 3.253, 0.935], [-8.097, 0.008, 0.935], [-8.097, 3.253, 0.935], [-4.858, 0.008, 0.935], [-4.858, 3.253, 0.935], [-3.239, 2.62, 1.87], [-3.239, 0.64, 1.87], [0.0, 2.62, 1.87], [0.0, 0.64, 1.87], [-6.478, 2.62, 1.87], [-6.478, 0.64, 1.87], [0.0, 0.008, 3.74], [0.0, 3.253, 3.74], [-6.478, 0.008, 3.74], [-6.478, 3.253, 3.74], [-3.239, 0.008, 3.74], [-3.239, 3.253, 3.74], [-1.62, 2.617, 4.651], [-1.622, 0.638, 4.677], [-8.097, 2.617, 4.651], [-8.094, 0.638, 4.676], [-4.858, 2.617, 4.653], [-4.858, 0.637, 4.685], [-1.643, 5.206, 6.512], [-8.073, 5.205, 6.512], [-4.858, 5.212, 6.525], [-4.857, 3.232, 6.55], [-8.092, 3.227, 6.549], [-1.622, 3.227, 6.549], [-9.716, 0.602, 7.422], [-9.715, 2.577, 7.431], [-3.241, 2.589, 7.447], [-6.473, 2.588, 7.448], [-6.471, 0.608, 7.494], [-3.246, 0.608, 7.494], [-9.715, 5.124, 9.214], [-3.265, 5.191, 9.334], [-6.45, 5.19, 9.335], [-3.229, 3.215, 9.352], [-6.485, 3.213, 9.354], [-9.714, 3.154, 9.362], [-1.594, 0.538, 10.21], [-8.119, 0.536, 10.213], [-1.636, 2.512, 10.227], [-8.078, 2.51, 10.229], [-4.857, 2.658, 10.259], [-4.857, 0.669, 10.3], [-1.242, 5.146, 11.998], [-8.476, 5.142, 11.999], [-4.859, 3.427, 12.114], [-4.858, 0.44, 12.198], [-1.678, 3.076, 12.186], [-8.042, 3.071, 12.192], [-0.002, 2.875, 13.333], [-6.334, 3.51, 13.57], [-3.377, 3.517, 13.568], [-2.477, 0.929, 13.758], [-7.236, 0.921, 13.759], [-9.715, 0.237, 14.52], [-4.857, 0.858, 14.792], [-4.855, 3.461, 15.963], [-7.315, 2.101, 16.134], [-2.395, 2.104, 16.132], [-2.386, 4.743, 16.167], [-7.321, 4.742, 16.177], [-9.712, 3.348, 16.244], [-4.857, 0.834, 17.355], [-9.715, 0.741, 17.386], [-3.648, 3.423, 18.714], [-8.495, 3.41, 18.784], [-2.426, 0.806, 18.751], [-7.285, 0.805, 18.755], [-6.065, 3.421, 18.717], [-1.219, 3.41, 18.783], [-4.857, 0.807, 20.057], [-9.715, 0.804, 20.099], [-4.857, 3.419, 21.345], [-9.714, 3.421, 21.422], [-2.422, 2.082, 21.389], [-7.292, 2.079, 21.389], [-2.421, 4.76, 21.388], [-7.29, 4.758, 21.389], [-4.857, 0.802, 22.682], [-9.714, 0.81, 22.728], [-3.626, 3.418, 23.94], [-8.516, 3.425, 24.091], [-2.403, 0.813, 24.028], [-7.309, 0.801, 24.036], [-6.09, 3.401, 23.949], [-1.196, 3.423, 24.087], [-4.863, 0.751, 25.34], [-9.712, 0.862, 25.549]]}, "structure_relaxed_in_r2scan": {"lattice_angstrom": [[0.0, 5.226, 0.0], [-9.716, 0.0, 0.0], [-0.006, 0.166, 41.553]], "species": ["Ga", "Nb", "Nb", "Nb", "Nb", "Ga", "Nb", "Nb", "Ga", "Ga", "Nb", "Nb", "Nb", "O", "Zn", "O", "Zn", "Zn", "O", "O", "O", "O", "Zn", "O", "Zn", "Zn", "O", "Zn", "Zn", "O", "O", "Zn", "O", "O", "O", "Zn", "Zn", "Zn", "Zn", "O", "Zn", "O", "Zn", "O", "Zn", "O", "Zn", "O", "Zn", "O", "Zn", "O", "Zn", "O", "Zn", "O", "Zn", "O", "Zn", "O", "Zn", "O", "Zn", "O", "Zn", "O", "Zn", "O", "Zn", "O", "Zn", "O", "Zn", "O", "Zn", "O", "Zn", "O", "Zn", "O", "Zn", "O", "Zn", "O", "Zn", "O", "Zn", "Zn", "Zn", "O", "O", "O", "O", "Zn", "Zn", "Zn", "O", "O", "Zn", "Zn", "Zn", "O", "O", "O", "O", "O", "Zn", "Zn", "Zn", "O", "Zn", "Zn", "O", "Zn", "O", "O", "Nb", "Nb", "Nb", "Ga", "Ga", "Nb", "Nb", "Ga", "Nb", "Nb", "Nb", "Nb", "Ga", "Nb", "Nb", "Nb", "Nb", "Ga", "Ga", "Nb", "Nb", "Nb", "Nb", "Ga", "Ga", "Nb", "Nb", "Nb", "Nb", "Nb", "Nb", "Nb", "Nb", "Ga", "Ga", "Nb", "Nb", "Nb", "Nb"], "cartesian_positions_angstrom": [[-4.847, 3.102, -15.176], [-2.48, 4.552, -14.852], [-2.427, 1.923, -14.908], [-7.201, 4.527, -14.84], [-7.285, 1.9, -14.904], [-9.707, 3.308, -14.842], [-4.852, 5.26, -13.482], [-9.712, 0.52, -13.12], [-2.653, 0.822, -12.456], [-7.061, 0.8, -12.449], [-1.518, 3.394, -12.288], [-4.897, 2.736, -12.316], [-8.177, 3.378, -12.284], [-9.714, 2.187, -11.891], [-4.856, 0.116, -10.607], [-4.859, 3.125, -10.391], [-1.604, 0.166, -10.289], [-8.112, 0.159, -10.282], [-1.688, 3.364, -10.207], [-8.031, 3.361, -10.199], [-3.303, 0.622, -9.343], [-6.412, 0.617, -9.34], [-3.254, 2.582, -9.316], [-9.717, 0.712, -9.285], [-6.466, 2.577, -9.312], [-0.003, 2.687, -9.349], [-3.257, 3.243, -7.48], [-3.261, 5.225, -7.486], [-6.455, 5.223, -7.483], [-6.461, 3.24, -7.478], [-0.001, 3.27, -7.471], [-9.717, 5.249, -7.434], [-8.078, 0.641, -6.543], [-1.64, 0.642, -6.543], [-4.858, 0.63, -6.523], [-1.626, 2.622, -6.543], [-8.094, 2.621, -6.543], [-4.858, 2.602, -6.519], [-4.858, 0.004, -4.66], [-4.858, 3.251, -4.666], [-1.623, 0.009, -4.67], [-1.62, 3.253, -4.678], [-8.094, 0.009, -4.67], [-8.097, 3.253, -4.678], [-6.478, 2.62, -3.74], [-6.478, 0.64, -3.74], [-3.239, 2.62, -3.74], [-3.239, 0.64, -3.74], [0.0, 2.62, -3.74], [0.0, 0.64, -3.74], [-3.239, 0.008, -1.87], [-3.239, 3.253, -1.87], [0.0, 0.008, -1.87], [0.0, 3.253, -1.87], [-6.478, 0.008, -1.87], [-6.478, 3.253, -1.87], [-4.858, 2.62, -0.935], [-4.858, 0.64, -0.935], [-1.619, 2.62, -0.935], [-1.619, 0.64, -0.935], [-8.097, 2.62, -0.935], [-8.097, 0.64, -0.935], [-1.619, 0.008, 0.935], [-1.619, 3.253, 0.935], [-8.097, 0.008, 0.935], [-8.097, 3.253, 0.935], [-4.858, 0.008, 0.935], [-4.858, 3.253, 0.935], [-3.239, 2.62, 1.87], [-3.239, 0.64, 1.87], [0.0, 2.62, 1.87], [0.0, 0.64, 1.87], [-6.478, 2.62, 1.87], [-6.478, 0.64, 1.87], [0.0, 0.008, 3.74], [0.0, 3.253, 3.74], [-6.478, 0.008, 3.74], [-6.478, 3.253, 3.74], [-3.239, 0.008, 3.74], [-3.239, 3.253, 3.74], [-1.62, 2.62, 4.665], [-1.622, 0.641, 4.668], [-8.096, 2.62, 4.664], [-8.094, 0.641, 4.668], [-4.858, 2.622, 4.669], [-4.858, 0.641, 4.677], [-1.644, 5.224, 6.521], [-8.072, 5.224, 6.521], [-4.859, 5.229, 6.534], [-4.858, 3.249, 6.551], [-8.088, 3.244, 6.546], [-1.628, 3.244, 6.547], [-9.716, 0.626, 7.413], [-9.716, 2.601, 7.445], [-3.243, 2.612, 7.475], [-6.473, 2.612, 7.476], [-6.469, 0.632, 7.491], [-3.248, 0.632, 7.49], [-9.714, 5.17, 9.227], [-3.264, 5.223, 9.35], [-6.453, 5.224, 9.352], [-3.236, 3.245, 9.365], [-6.481, 3.246, 9.365], [-9.716, 3.199, 9.343], [-1.597, 0.585, 10.202], [-8.118, 0.586, 10.207], [-1.627, 2.556, 10.249], [-8.09, 2.557, 10.253], [-4.859, 2.682, 10.296], [-4.858, 0.696, 10.311], [-1.252, 5.204, 12.014], [-8.471, 5.208, 12.019], [-4.862, 3.426, 12.145], [-4.852, 0.431, 12.22], [-1.592, 3.167, 12.15], [-8.128, 3.171, 12.153], [-0.004, 2.868, 13.418], [-6.355, 3.59, 13.605], [-3.365, 3.585, 13.602], [-2.457, 0.977, 13.799], [-7.262, 0.982, 13.807], [-9.718, 0.232, 14.548], [-4.858, 0.87, 14.822], [-4.868, 3.476, 16.034], [-7.316, 2.103, 16.19], [-2.432, 2.094, 16.186], [-2.382, 4.729, 16.164], [-7.338, 4.746, 16.18], [-9.726, 3.336, 16.357], [-4.872, 0.837, 17.366], [-9.719, 0.727, 17.421], [-3.644, 3.513, 18.679], [-8.511, 3.498, 18.877], [-2.43, 0.805, 18.785], [-7.294, 0.812, 18.794], [-6.078, 3.351, 18.732], [-1.216, 3.31, 18.913], [-4.854, 0.805, 20.095], [-9.716, 0.793, 20.142], [-4.86, 3.414, 21.336], [-9.718, 3.431, 21.497], [-2.454, 2.085, 21.421], [-7.338, 2.079, 21.412], [-2.394, 4.772, 21.416], [-7.257, 4.772, 21.424], [-4.864, 0.81, 22.69], [-9.718, 0.843, 22.782], [-3.632, 3.511, 23.927], [-8.526, 3.521, 24.128], [-2.41, 0.806, 24.061], [-7.308, 0.773, 24.066], [-6.105, 3.271, 23.941], [-1.2, 3.329, 24.133], [-4.862, 0.7, 25.347], [-9.718, 0.842, 25.611]]}}], "notes_on_the_results": {"notes": ["at electron barriers under 0.37 eV the Fermi level is inside r²SCAN's own conduction band, whose electrons may hold the barrier up", "the search could add or remove atoms at the chemical potentials given, as if from a reservoir, and the interface energy includes what that gained; had the two crystals been their only source, with pure elements left over, the same cells would give 0.60 J/m², or less if those elements reacted in turn"]}, "run_times": ["structure search with the learned potential PET-MAD (155 atoms): 931 s on 16 vCPUs (AMD EPYC).", "r²SCAN relaxation in our DFT code (155 atoms): 1,340 s on 16 vCPUs (AMD EPYC).", "r²SCAN single point in our DFT code (155 atoms): 1,682 s on 16 vCPUs (AMD EPYC)."]}